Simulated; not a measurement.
{"formula": "Cu2CdSiS4", "space_group": "Pmn2_1", "property": "Raman spectrum", "method": {"name": "harmonic modes at Γ, from force constants, Born charges and Raman tensors by perturbation theory in r²SCAN, with Placzek's formula for a powder's areas at 532 nm and 300 K, off resonance", "program": "The DFT code, with our own scripts for the modes, their symmetries and their areas", "known_error": "In our tests on 40 insulators, half of 110 measured Raman lines were met within 1.4%, and nine in ten within 7%; the line of largest area was the one that is measured strongest in 8 of 10 crystals (whose spectra we took from memory), and no efficiency was set against a measured one."}, "notes": ["Strongest means of largest area. Widths aren't calculated, and a narrow line may stand taller.", "Only a few kinds of bond are examined in naming a mode's motion, so it may also stretch others.", "The remaining notes are on the crystal's structure and ground state.", "r²SCAN puts Cu's and Ag's filled d levels too high, so such a compound's gap is typically 0.6 to 1.1 eV too narrow, and can close."], "caution": "Some of these results are doubtful; see the notes after them.", "structure": {"cell": {"a": 7.611, "b": 6.44, "c": 6.239}, "sites": [["Cu", "4b", 0.2484, 0.1752, 0], ["Cd", "2a", 0, 0.3468, 0.4969], ["Si", "2a", 0, 0.6809, 0.9934], ["S", "2a", 0, 0.359, 0.9042], ["S", "2a", 0, 0.7086, 0.3361], ["S", "4b", 0.2238, 0.8405, 0.8653]], "relaxed_in": "r²SCAN", "starting_structure": "a calculated one from the Materials Project"}, "values": {"lines_allowed_by_symmetry": 45, "strongest_line_cm-1": 385, "strongest_line_percent_of_area": 28, "strongest_line_efficiency_1e-9_per_cm_per_sr": 1400, "total_efficiency_1e-9_per_cm_per_sr": 5000, "lines": [{"frequency_cm-1": 52, "symmetry": "A2", "area_percent_of_strongest": 2, "kinetic_energy_and_motion": "Cd 75%, S 18%"}, {"frequency_cm-1": 59, "symmetry": "A2", "area_percent_of_strongest": "<1", "kinetic_energy_and_motion": "Cu 78%, S 22%"}, {"frequency_cm-1": 61, "symmetry": "B1", "area_percent_of_strongest": "<1", "kinetic_energy_and_motion": "Cd 47%, Cu 39%"}, {"frequency_cm-1": 62, "symmetry": "A1", "area_percent_of_strongest": "<1", "kinetic_energy_and_motion": "Cd 68%, Cu 17%"}, {"frequency_cm-1": 71, "symmetry": "B2", "area_percent_of_strongest": "<1", "kinetic_energy_and_motion": "Cd 70%, Cu 18%"}, {"frequency_cm-1": 77, "symmetry": "A1", "area_percent_of_strongest": 3, "kinetic_energy_and_motion": "Cu 49%, Cd 36%"}, {"frequency_cm-1": 80, "symmetry": "B1", "area_percent_of_strongest": "<1", "kinetic_energy_and_motion": "Cu 88%"}, {"frequency_cm-1": 84, "symmetry": "A2", "area_percent_of_strongest": "<1", "kinetic_energy_and_motion": "Cu 87%"}, {"frequency_cm-1": 85, "symmetry": "B2", "area_percent_of_strongest": "<1", "kinetic_energy_and_motion": "Cd 58%, Cu 24%"}, {"frequency_cm-1": 100, "symmetry": "A2", "area_percent_of_strongest": "<1", "kinetic_energy_and_motion": "Cu 89%"}, {"frequency_cm-1": 102, "symmetry": "A1", "area_percent_of_strongest": "<1", "kinetic_energy_and_motion": "Cu 46%, Cd 37%"}, {"frequency_cm-1": 107, "symmetry": "B2", "area_percent_of_strongest": "<1", "kinetic_energy_and_motion": "Cu 77%"}, {"frequency_cm-1": 113, "symmetry": "A1", "area_percent_of_strongest": 3, "kinetic_energy_and_motion": "Cu 85%"}, {"frequency_cm-1": 115, "symmetry": "B1", "area_percent_of_strongest": "<1", "kinetic_energy_and_motion": "Cu 89%"}, {"frequency_cm-1": 128, "symmetry": "B2", "area_percent_of_strongest": "<1", "kinetic_energy_and_motion": "Cu 86%"}, {"frequency_cm-1": 165, "symmetry": "B2", "area_percent_of_strongest": 5, "kinetic_energy_and_motion": "S 42%, Cu 34%, Si 18%; stretches Cu–S"}, {"frequency_cm-1": 176, "symmetry": "B1", "area_percent_of_strongest": 3, "kinetic_energy_and_motion": "S 42%, Cu 26%, Si 18%"}, {"frequency_cm-1": 183, "symmetry": "A1", "area_percent_of_strongest": 9, "kinetic_energy_and_motion": "S 48%, Cu 29%, Si 22%; stretches Cu–S"}, {"frequency_cm-1": 188, "symmetry": "A1", "area_percent_of_strongest": 2, "kinetic_energy_and_motion": "S 43%, Cu 30%, Si 20%; stretches Cu–S"}, {"frequency_cm-1": 191, "symmetry": "A2", "area_percent_of_strongest": 1, "kinetic_energy_and_motion": "S 55%, Si 29%"}, {"frequency_cm-1": 211, "symmetry": "B2", "area_percent_of_strongest": 1, "kinetic_energy_and_motion": "S 50%, Si 26%, Cu 20%; stretches Cu–S"}, {"frequency_cm-1": 236, "symmetry": "A2", "area_percent_of_strongest": 20, "kinetic_energy_and_motion": "S 78%, Cu 21%; stretches Cu–S"}, {"frequency_cm-1": 246, "symmetry": "A1", "area_percent_of_strongest": 27, "kinetic_energy_and_motion": "S 87%"}, {"frequency_cm-1": 253, "symmetry": "A2", "area_percent_of_strongest": "<1", "kinetic_energy_and_motion": "S 90%"}, {"frequency_cm-1": 253, "symmetry": "B2", "area_percent_of_strongest": "<1", "kinetic_energy_and_motion": "S 92%"}, {"frequency_cm-1": 257, "symmetry": "B1", "area_percent_of_strongest": 4, "kinetic_energy_and_motion": "S 88%; stretches Cu–S"}, {"frequency_cm-1": 272, "symmetry": "B1", "area_percent_of_strongest": 5, "kinetic_energy_and_motion": "S 90%; stretches Cu–S"}, {"frequency_cm-1": 278, "symmetry": "B1", "area_percent_of_strongest": 6, "kinetic_energy_and_motion": "S 91%; stretches Cu–S"}, {"frequency_cm-1": 284, "symmetry": "A1", "area_percent_of_strongest": 42, "kinetic_energy_and_motion": "S 93%"}, {"frequency_cm-1": 285, "symmetry": "A2", "area_percent_of_strongest": 22, "kinetic_energy_and_motion": "S 87%; stretches Cu–S"}, {"frequency_cm-1": 287, "symmetry": "B2", "area_percent_of_strongest": 4, "kinetic_energy_and_motion": "S 89%"}, {"frequency_cm-1": 298, "symmetry": "A1", "area_percent_of_strongest": 35, "kinetic_energy_and_motion": "S 83%; stretches Cu–S"}, {"frequency_cm-1": 299, "symmetry": "B2", "area_percent_of_strongest": 10, "kinetic_energy_and_motion": "S 87%"}, {"frequency_cm-1": 301, "symmetry": "B1", "area_percent_of_strongest": 22, "kinetic_energy_and_motion": "S 86%; stretches Cu–S"}, {"frequency_cm-1": 303, "symmetry": "A2", "area_percent_of_strongest": 6, "kinetic_energy_and_motion": "S 92%; stretches Cu–S"}, {"frequency_cm-1": 309, "symmetry": "A1", "area_percent_of_strongest": 17, "kinetic_energy_and_motion": "S 89%"}, {"frequency_cm-1": 312, "symmetry": "B2", "area_percent_of_strongest": 3, "kinetic_energy_and_motion": "S 93%"}, {"frequency_cm-1": 381, "symmetry": "B2", "area_percent_of_strongest": "<1", "kinetic_energy_and_motion": "S 99%"}, {"frequency_cm-1": 385, "symmetry": "A1", "area_percent_of_strongest": 100, "kinetic_energy_and_motion": "S 100%"}, {"frequency_cm-1": 487, "symmetry": "B1", "area_percent_of_strongest": "<1", "kinetic_energy_and_motion": "Si 60%, S 40%; stretches Si–S"}, {"frequency_cm-1": 488, "symmetry": "A1", "area_percent_of_strongest": "<1", "kinetic_energy_and_motion": "Si 59%, S 41%; stretches Si–S"}, {"frequency_cm-1": 496, "symmetry": "A2", "area_percent_of_strongest": "<1", "kinetic_energy_and_motion": "Si 61%, S 39%; stretches Si–S"}, {"frequency_cm-1": 497, "symmetry": "A1", "area_percent_of_strongest": "<1", "kinetic_energy_and_motion": "Si 62%, S 38%; stretches Si–S"}, {"frequency_cm-1": 503, "symmetry": "B2", "area_percent_of_strongest": "<1", "kinetic_energy_and_motion": "Si 64%, S 36%; stretches Si–S"}, {"frequency_cm-1": 518, "symmetry": "B2", "area_percent_of_strongest": "<1", "kinetic_energy_and_motion": "Si 61%, S 39%; stretches Si–S"}], "optical_modes_by_where_symmetry_allows_them": {"Raman": "10A2", "Raman and infrared": "13A1 + 9B1 + 13B2"}, "mean_electronic_permittivity": 6.73}, "ground_state": {"method": "r²SCAN", "program": "dft", "energy_above_hull_meV_per_atom": 0, "magnetic_order": "none"}, "notes_on_the_results": {"notes": ["In the vibration at 385 cm⁻¹, with the largest move of an atom taken as 0.1 Å, the first-order changes of length include +0.08 to +0.11 Å for Si–S (2.14 to 2.15 Å long), −0.05 to −0.03 Å for Cu–S (2.29 to 2.32 Å long, and changing most at 2.30) and −0.03 Å for Cd–S (2.54 to 2.56 Å long).", "For the three strongest lines, the sites with at least 15% of the kinetic energy are: S3 (44%), S1 (28%) and S2 (27%) in the A1 line at 385 cm⁻¹; S1 (60%) and S3 (32%) in the A1 line at 284 cm⁻¹; S3 (62%) and S2 (17%) in the A1 line at 298 cm⁻¹. An element's sites are numbered in the structure's order.", "With a least direct gap of only 1.44 eV in r²SCAN, the Raman strengths are rough, and in our test a gap of 1.2 eV gave ZnO the wrong strongest line. They grow fast as a gap narrows, so any error in the gap shows in them, and a laser of 2.33 eV that is near the real gap, or above it, gives other strengths, by resonance.", "Polar modes are given at their transverse frequencies, with only the Raman area that is scattered within about 15 cm⁻¹ of those. Their longitudinal and oblique waves scatter at other frequencies, up to 537 cm⁻¹, and are left out of the lines, the total and the shares.", "A separate calculation of its harmonic spectrum, by frozen waves, found no imaginary mode at its own wavevectors."]}, "run_times": {"this_property": ["r²SCAN DFPT Γ-point phonons, permittivity and Born charges with their ground state (16 atoms, 72 k-points, further k-points of its own for the field's response): 86 s on 16 vCPUs (AMD EPYC).", "r²SCAN DFPT Raman tensors and χ⁽²⁾ with their ground state (16 atoms, 48 k-points, 294-point k-mesh for the density and further k-points of its own for the field's response): 10 min on 16 vCPUs (AMD EPYC).", "Together these used 3.2 vCPU-hours."]}}